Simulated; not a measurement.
{"formula": "Cr2GeVS6", "space_group": "R3", "property": "relaxed structure and formation energy", "method": {"name": "r²SCAN", "program": "dft", "known_error": "On compounds other than oxides and halides in our tests, it missed measured formation enthalpies by 0.06 eV per atom and volumes by 1.6% on average. Its competing phases and elements may have used any of our builds. Put on one zero, their energies agreed within 0.13 meV per atom in nine of ten, but about one magnetic run in fifty ended in another state."}, "notes": ["A learned potential took the relaxation's first steps, and DFT finished it. No distortion of lower symmetry was looked for, except any that an order of spins or orbitals brings, so the crystal may be unstable against one.", "The hull is built from a list of measured and predicted phases of these elements, in the same method. Most of those were relaxed by a learned potential and then loosely by DFT, which in a few left the potential's cell as it was.", "In our tests the cohesive energies of 22 transition metals missed by 0.4 eV per atom on average, and a compound carries its elements' errors in proportion.", "A label such as Cr1 counts that element's sites, in the structure's order.", "Our list of phases has no other structure of this formula, so none was compared.", "Its gap is called direct or indirect in the zone of the magnetic cell, which is twice as large as the crystal's primitive cell and folds its bands.", "r²SCAN can choose the wrong magnetic order, or give one to a crystal that really has none."], "caution": "Some of these results are doubtful; see the notes after them.", "structure": {"cell": {"a": 6.077, "c": 16.396}, "sites": [["Cr", "3a", 0, 0, 0], ["Cr", "3a", 0, 0, 0.5012], ["Ge", "3a", 0, 0, 0.1926], ["V", "3a", 0, 0, 0.6907], ["S", "9b", 0.0086, 0.6967, 0.0944], ["S", "9b", 0.0071, 0.3134, 0.5933]], "relaxed_in": "r²SCAN", "before_relaxation": {"source": "a calculated one from the Alexandria database", "space_group": "R3", "cell": {"a": 6.122, "c": 16.36}, "sites": [["Cr", "3a", 0, 0, 0], ["Cr", "3a", 0, 0, 0.4979], ["Ge", "3a", 0, 0, 0.1975], ["V", "3a", 0, 0, 0.6931], ["S", "9b", 0.0047, 0.6888, 0.0931], ["S", "9b", 0.0214, 0.3094, 0.5956]]}}, "values": {"formation_energy_eV_per_atom": -0.847, "energy_above_hull_meV_per_atom": 83, "cohesive_energy_eV_per_atom": 4.17, "band_gap_eV": 0.31, "gap_is_direct": false, "least_direct_gap_eV": 0.38, "density_g_per_cm3": 3.99, "volume_Å3_per_atom": 17.48, "magnetic_order": "antiferromagnetic", "kind_of_order_is_decided_in_this_method": true, "net_moment_μB_per_formula_unit": 0.0, "dimensions_of_bonding": 3, "is_polar": true, "nearest_neighbours_Å": {"Cr–S": 2.39, "Ge–S": 2.4, "V–S": 2.44}, "neighbours": {"Cr1": "6 S (3 at 2.39 and 3 at 2.43 Å) [CrS₆ octahedron, angles 84 to 97°]", "Cr2": "6 S (3 at 2.39 and 3 at 2.41 Å) [CrS₆ octahedron, angles 85 to 97°]", "Ge": "6 S (3 at 2.40 and 3 at 2.47 Å) [GeS₆ octahedron, angles 82 to 101°]", "V": "6 S (3 at 2.44 and 3 at 2.47 Å) [VS₆ octahedron, angles 83 to 99°]", "S1": "2 Cr at 2.39 and 2.43 Å, 1 V at 2.44 Å and 1 Ge at 2.47 Å", "S2": "2 Cr at 2.39 and 2.41 Å, 1 Ge at 2.40 Å and 1 V at 2.47 Å"}, "shortest_distances_of_other_pairs_Å": {"Cr–V": 3.11, "Cr–Ge": 3.16}, "lowest_mixture_of_other_formulas": [{"formula": "Cr2VS4", "space_group": "C2/m", "share_of_atoms": 0.7, "formation_energy_eV_per_atom": -1.156, "structure_is_from": "the Materials Project"}, {"formula": "GeS2", "space_group": "P2_1/c", "share_of_atoms": 0.3, "formation_energy_eV_per_atom": -0.402, "structure_is_from": "the Materials Project"}], "energy_above_that_mixture_meV_per_atom": 83}, "notes_on_the_results": {"notes": ["Through its 6 S, Cr1 shares a face with 1 Ge, edges with 3 V, and corners with 6 Cr (Cr–S–Cr 135°) and 3 Ge. Through its 6 S, Cr2 shares a face with 1 V, edges with 3 Ge, and corners with 6 Cr (Cr–S–Cr 135°) and 3 V. Through its 6 S, Ge shares a face with 1 Cr, edges with 3 Cr, and corners with 3 Cr and 6 V. Through its 6 S, V shares a face with 1 Cr, edges with 3 Cr, and corners with 3 Cr and 6 Ge.", "The formation energy is relative to antiferromagnetic bcc Cr, diamond Ge, bcc V and orthorhombic S₈.", "In its magnetic order, a distortion strains the crystal by up to 0.5% and shifts atoms by up to 0.02 Å, which is averaged out in the structure that is given. Before that averaging, Cr1 has 6 S at 2.39 to 2.44 Å.", "Without a U, the gap in r²SCAN of a compound with moments on an open d shell can be several times too narrow."]}, "run_times": {"relaxation_and_ground_state": ["The learned potential PET-OMat, first guess at the structure, which DFT may not use (10 atoms): 8 s on 4 vCPUs (AMD EPYC).", "r²SCAN single point, 4 runs (10 atoms): from 17 s to 22 s (both of those: 4×4×4 k-mesh, spin-polarised) on 4 vCPUs, summing to 77 s.", "r²SCAN single point, 26 runs (spin-polarised): from 6 s (10 atoms, 320 k-points, light settings) to 39 s (20 atoms, 160 k-points, light settings) on 16 vCPUs, summing to 8.6 min.", "r²SCAN relaxation, 8 runs (spin-polarised): from 13 s (10 atoms, 100 k-points, 6 steps) to 43 s (20 atoms, 60 k-points, 6 steps) on 16 vCPUs (AMD EPYC), summing to 2.9 min.", "r²SCAN single point with band energies, 2 runs (20 atoms, 108 k-points, spin-polarised): 29 s (bands at 14 k-points) and 70 s (bands at 195 k-points) on 16 vCPUs (AMD EPYC).", "Together these used 3.6 vCPU-hours."]}}